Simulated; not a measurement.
{"formula": "C10H14CoN2O10P2", "space_group": "P2_1/c", "property": "relaxed structure and formation energy", "method": {"name": "r²SCAN+rVV10", "program": "dft", "known_error": "On molecular and organic crystals with hydrogen in our tests, none with a Hubbard U, it put 14 formation energies 0.1 eV per atom below their measured enthalpies, and made volumes 5% too small, on average. Its competing phases and elements may have used any of our builds. Put on one zero, their energies agreed within 0.13 meV per atom in nine of ten, but about one magnetic run in fifty ended in another state."}, "notes": ["The hull is built from a list of measured and predicted phases of these elements, in the same method. Most of those were relaxed by a learned potential and then loosely by DFT, which in a few left the potential's cell as it was.", "In our tests the cohesive energies of 22 transition metals missed by 0.4 eV per atom on average, and a compound carries its elements' errors in proportion.", "The formation energy leaves out zero-point energy, which matters with so much hydrogen.", "The cohesive energy is relative to free atoms, and not to free molecules.", "An organic compound can lie far above the hull and still keep, since its bonds change only over high barriers.", "The groups are judged by their atoms' distances, and leave out bonds to metals.", "A label such as H1 counts that element's sites, in the structure's order.", "Our list of phases has no other structure of this formula, so none was compared.", "Without a U, the gap in r²SCAN+rVV10 of a compound with moments on an open d shell can be several times too narrow.", "r²SCAN+rVV10 can choose the wrong magnetic order, or give one to a crystal that really has none."], "caution": "Some of these results are doubtful; see the notes after them.", "values": {"formation_energy_eV_per_atom": -0.669, "energy_above_hull_meV_per_atom": 280, "cohesive_energy_eV_per_atom": 4.77, "band_gap_eV": 1.61, "gap_is_direct": true, "least_direct_gap_eV": 1.61, "density_g_per_cm3": 1.94, "volume_Å3_per_atom": 9.72, "magnetic_order": "ferromagnetic", "kind_of_order_is_decided_in_this_method": false, "net_moment_μB_per_formula_unit": 3.0, "covalent_groups_of_non_metals_per_formula_unit": {"C5H5NO4P": 2, "H2O": 2}, "dimensions_of_bonding": 0, "is_polar": false, "nearest_neighbours_Å": {"H–O": 0.98, "H–C": 1.08, "N–O": 1.32, "N–C": 1.35, "P–O": 1.49, "Co–O": 2.07}, "neighbours": {"N": "1 O at 1.32 Å and 2 C at 1.35 and 1.36 Å", "H1, H2, H6 and H7": "1 C at 1.08 Å", "H3": "1 O at 0.98 Å, facing 1 O at 1.81 Å (O–H···O 149°)", "H4": "1 O at 1.02 Å, facing 1 O at 1.47 Å (O–H···O 171°)", "H5": "1 O at 0.98 Å, facing 1 O at 1.75 Å (O–H···O 158°)", "Co": "6 O (2 at 2.07, 2 at 2.08 and 2 at 2.11 Å) [CoO₆ octahedron]", "C1": "1 H at 1.08 Å, 1 N at 1.35 Å and 1 C at 1.38 Å (N–C–C 120°)", "C2": "1 N at 1.36 Å, 1 C at 1.39 Å (N–C–C 119°) and 1 P at 1.82 Å", "C3, C4 and C5": "1 H at 1.08 Å and 2 C at 1.38 to 1.39 Å (C–C–C 119 to 121°)", "P": "3 O (1 at 1.49, 1 at 1.51 and 1 at 1.56 Å) and 1 C at 1.82 Å", "O1": "1 H at 1.47 Å (bonded to another atom) and 1 P at 1.49 Å", "O2": "1 N at 1.32 Å and 1 Co at 2.11 Å (N–O–Co 118°)", "O3": "1 P at 1.51 Å and 1 Co at 2.08 Å (P–O–Co 117°)", "O4": "2 H at 0.98 Å (101° apart) and 1 Co at 2.07 Å", "O5": "1 H at 1.02 Å and 1 P at 1.56 Å"}, "lowest_mixture_of_other_formulas": [{"formula": "C", "share_of_atoms": 0.256}, {"formula": "NH4H2PO4", "space_group": "Fdd2", "share_of_atoms": 0.246, "formation_energy_eV_per_atom": -1.296, "structure_is_from": "the Materials Project"}, {"formula": "Co3(PO4)2·8H2O", "space_group": "C2/m", "share_of_atoms": 0.19, "formation_energy_eV_per_atom": -1.388, "structure_is_from": "the Materials Project"}, {"formula": "(NH4)2HPO4", "space_group": "P2_1/c", "share_of_atoms": 0.164, "formation_energy_eV_per_atom": -1.097, "structure_is_from": "the Materials Project"}, {"formula": "NH4CoPO4·H2O", "space_group": "Pmn2_1", "share_of_atoms": 0.144, "formation_energy_eV_per_atom": -1.301, "structure_is_from": "the Materials Project"}], "energy_above_that_mixture_meV_per_atom": 280}, "structure": {"cell": {"a": 4.727, "b": 11.547, "c": 14.056, "beta": 98.7}, "sites": [["N", "4e", -0.0009, 0.0844, 0.1998], ["H", "4e", 0.1592, 0.0419, 0.719], ["H", "4e", 0.181, 0.0082, 0.4294], ["H", "4e", 0.4494, 0.6266, 0.5453], ["H", "4e", 0.4171, 0.6792, 0.9178], ["H", "4e", 0.4968, 0.5218, 0.6107], ["H", "4e", 0.4574, 0.6667, 0.0803], ["H", "4e", 0.5214, 0.2246, 0.7661], ["Co", "2a", 0, 0, 0], ["C", "4e", -0.0028, 0.0268, 0.2833], ["C", "4e", 0.1787, 0.175, 0.1926], ["C", "4e", 0.1874, 0.0565, 0.3639], ["C", "4e", 0.3754, 0.2045, 0.2723], ["C", "4e", 0.3841, 0.1447, 0.3584], ["P", "4e", 0.15, 0.2457, 0.0759], ["O", "4e", 0.1371, 0.6987, 0.9481], ["O", "4e", 0.1777, 0.5522, 0.378], ["O", "4e", 0.2292, 0.1548, 0.0069], ["O", "4e", 0.3458, 0.5766, 0.5848], ["O", "4e", 0.3819, 0.1571, 0.5946]], "relaxed_in": "r²SCAN+rVV10", "before_relaxation": {"source": "a measured one from the Crystallography Open Database", "space_group": "P2_1/c", "cell": {"a": 4.79, "b": 12.075, "c": 14.181, "beta": 99.95}, "sites": [["N", "4e", 0.0111, 0.075, 0.2039], ["H", "4e", 0.1068, 0.0426, 0.7138], ["H", "4e", 0.1976, 0.0071, 0.4233], ["H", "4e", 0.413, 0.62, 0.551], ["H", "4e", 0.451, 0.693, 0.906], ["H", "4e", 0.473, 0.543, 0.611], ["H", "4e", 0.4901, 0.6534, 0.0811], ["H", "4e", 0.4931, 0.2475, 0.779], ["Co", "2a", 0, 0, 0], ["C", "4e", 0.0151, 0.0173, 0.2854], ["C", "4e", 0.1833, 0.1641, 0.199], ["C", "4e", 0.1973, 0.0462, 0.3668], ["C", "4e", 0.3715, 0.1928, 0.2807], ["C", "4e", 0.3813, 0.1342, 0.3645], ["P", "4e", 0.1496, 0.2346, 0.0837], ["O", "4e", 0.1322, 0.7097, 0.9373], ["O", "4e", 0.168, 0.5442, 0.3755], ["O", "4e", 0.2191, 0.1498, 0.0134], ["O", "4e", 0.3499, 0.5782, 0.583], ["O", "4e", 0.3855, 0.1753, 0.6044]]}}, "measured": ["Measured at an unlisted temperature: a = 4.790 Å, b = 12.075 Å, c = 14.181 Å and β = 99.95° (Ma and Lu, Acta Crystallographica E, 2008; COD 2220343). The relaxed volume is 6.1% smaller. In the measured cell, the relaxed fractional coordinates put every atom but H within 0.26 Å of its measured place, and every H within 0.37 Å. A measured place of H is often rough, above all where it was found with X-rays, which hardly see H and put it too near the atom that it is bonded to."], "notes_on_the_results": {"notes": ["DFT reaches this structure both by itself and after a learned potential has taken the relaxation's first steps. No distortion of lower symmetry was looked for, except any that an order of spins or orbitals brings, so the crystal may be unstable against one.", "Another state ties with parallel spins, which are shown by convention.", "The lowest orders that were compared lie within 1 meV per magnetic atom of each other, so in this method the crystal would order only below about 10 K, if at all, unless other pairs of spins couple more strongly.", "Its volume ends 6% smaller than in the measured structure from which it began. The calculation leaves out thermal and zero-point expansion.", "Through its 6 O, Co shares corners with 2 P. Through its 3 O, P shares a corner with 1 Co. That count leaves out N and C.", "The strongest bonds, judged by their lengths, form separate CoC₁₀P₂O₁₀N₂H₁₄ groups, and the shortest contact between those is H–O at 1.47 Å. Between atoms other than H it is O–O at 2.48 Å.", "The formation energy is relative to N₂ molecules, H₂ molecules, ferromagnetic fcc Co (lower in r²SCAN+rVV10 than its usual form), graphite, black P (measured enthalpies usually start from red P or else from white P, which lies higher) and O₂ molecules.", "The magnetic order is undecided, since the lowest states are too close to rank with confidence.", "The gap depends on the order: in r²SCAN+rVV10 and on the same k-points, another state, with opposed spins and no net moment, has a gap that is 0.11 eV wider.", "The band gap is direct, at Γ. Both edges of the gap belong to the minority spin."]}, "run_times": {"relaxation_and_ground_state": ["The learned potential PET-OMat, first guess at the structure, which DFT may not use (78 atoms): 27 s on 4 vCPUs (AMD EPYC).", "r²SCAN+rVV10 single point, 11 runs: from 14 s (78 atoms, 10 k-points, light settings) to 63 s (156 atoms, 6 k-points, spin-polarised, light settings) on 16 vCPUs (Intel Xeon), summing to 5.3 min.", "r²SCAN+rVV10 relaxation, 5 runs (spin-polarised): from 49 s (78 atoms, 8 k-points, 10 steps) to 2.1 min (156 atoms, 24 k-points, 2 steps) on 16 vCPUs (Intel Xeon), summing to 7.4 min.", "r²SCAN+rVV10 single point with band energies, 2 runs (78 atoms, 48 k-points, spin-polarised): 99 s (bands at 5 k-points) and 2.6 min (bands at 54 k-points) on 16 vCPUs (Intel Xeon).", "Together these used 4.6 vCPU-hours."]}}